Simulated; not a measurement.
{"material": "amorphous Ge₇₄Bi₂₀Al₆ oxide", "nominal_atomic_percent": {"Al": 2.09, "Bi": 6.97, "Ge": 25.78, "O": 65.16}, "how_its_cells_were_made": "The learned potential PET-MAD-S 1.6 cooled 6 melts of about 100 atoms (starting temperature 3300 to 3700 K) at 72 to 82 K/ps, with its pressure corrected to DFT's, to 45% of their starting temperature, and then to 300 K in a few ps. VASP, in r²SCAN+rVV10 without spin, then relaxed each glass's atoms and volume at 0 K. Springs kept the hot anions from pairing. So fast a quench leaves more disorder than a real glass has, and the composition may really crystallise or unmix.", "cell": "Number 4 of 6. One cell's values scatter about the glass's.", "atoms_in_the_cell": {"Al": 1, "Bi": 7, "Ge": 26, "O": 64}, "structure": {"method": "A learned potential's quench, last relaxed in r²SCAN+rVV10 by our DFT code.", "cubic_cell_side_angstrom": 11.642, "positions_angstrom": {"Al": [[2.18, 4.52, 5.33]], "Bi": [[9.69, 1.09, 2.65], [5.38, 1.45, 8.17], [10.13, 9.35, 3.54], [10.98, 6.28, 8.47], [6.94, 11.36, 5.36], [4.78, 3.99, 1.77], [8.61, 5.33, 2.77]], "Ge": [[5.65, 7.74, 9.21], [9.37, 1.81, 6.66], [7.69, 10.24, 8.55], [4.62, 0.78, 0.39], [11.37, 11.19, 6.31], [9.84, 8.61, 6.77], [5.39, 3.37, 5.13], [2.14, 11.47, 10.33], [1.8, 6.68, 0.74], [6.64, 7.23, 0.51], [0.58, 1.25, 0.78], [10.34, 7.38, 0.67], [2.76, 4.08, 8.05], [3.93, 11.43, 3.1], [4.07, 8.65, 1.61], [2.4, 0.78, 7.56], [2.11, 2.07, 3.42], [8.34, 3.9, 8.8], [1.42, 3.88, 11.03], [5.85, 5.22, 7.53], [2.93, 8.58, 10.24], [10.97, 3.63, 4.64], [9.95, 4.5, 11.33], [0.25, 6.74, 4.85], [7.07, 11.46, 2.08], [8.79, 9.69, 11.41]], "O": [[1.09, 11.37, 0.08], [11.3, 9.6, 6.99], [3.69, 9.3, 0.02], [5.86, 11.23, 0.76], [10.4, 9.02, 0.06], [11.19, 7.0, 6.46], [6.41, 9.28, 9.27], [1.81, 6.04, 4.66], [6.3, 4.69, 5.94], [9.6, 7.82, 8.33], [10.83, 11.11, 4.66], [5.16, 2.42, 0.41], [1.86, 7.28, 10.73], [10.81, 5.36, 4.3], [10.35, 0.55, 7.33], [0.23, 8.22, 4.0], [5.71, 1.88, 6.04], [7.93, 8.14, 11.43], [2.04, 9.9, 9.57], [3.15, 7.15, 1.74], [7.87, 10.68, 3.53], [9.33, 7.24, 2.11], [0.27, 7.1, 1.41], [1.9, 4.94, 0.69], [8.43, 1.22, 5.32], [3.95, 11.63, 7.56], [9.85, 3.03, 3.5], [8.75, 10.55, 9.9], [1.53, 4.6, 6.97], [10.55, 1.63, 0.68], [3.14, 2.42, 7.62], [9.26, 8.32, 5.13], [9.9, 4.46, 1.39], [3.38, 0.51, 1.61], [8.42, 9.8, 7.03], [3.94, 8.01, 8.95], [6.88, 0.0, 7.91], [3.66, 9.69, 2.95], [6.29, 6.87, 7.84], [5.77, 8.22, 1.7], [3.83, 0.39, 10.5], [4.15, 5.1, 7.84], [5.93, 3.43, 3.47], [2.5, 4.28, 9.75], [5.61, 0.12, 3.4], [3.0, 0.78, 4.24], [1.75, 2.29, 11.62], [11.41, 4.0, 10.49], [7.05, 5.71, 1.27], [1.12, 3.19, 4.54], [8.46, 10.69, 1.12], [8.63, 3.73, 10.52], [10.5, 3.1, 6.22], [1.47, 0.82, 9.06], [0.8, 1.31, 2.54], [10.06, 6.26, 10.97], [5.62, 6.87, 10.75], [6.61, 4.21, 8.75], [8.37, 2.36, 7.98], [1.32, 0.33, 6.29], [3.72, 3.79, 5.22], [9.34, 5.06, 8.03], [3.0, 3.24, 2.57], [7.71, 1.46, 2.08]]}}, "density": {"method": "The volume that VASP's r²SCAN+rVV10 gave after the learned potential's quench.", "known_error": "It was 4% from the measured density (root mean square) in 45 oxide glasses and dense films.", "g_per_cm3": 4.63}, "thermal_conductivity": {"method": "Calculated by the harmonic theory of Allen and Feldman, in r²SCAN+rVV10 without spin, by our plane-wave PAW DFT code. That relaxed the cell's atoms again at its volume, to 0.003 eV/Å, and found its force constants by perturbation theory, at 500 eV and Γ. They were interpolated to 4×4×4 wavevectors, with the long-ranged forces of the Born charges. A mode's diffusivity sums its couplings to the others by the heat flux, and we gave that sum's delta function a Gaussian's standard deviation of 1 meV, which is four spacings of the lower half of the modes. The modes have Bose–Einstein statistics, and the structure is frozen at every temperature. Anharmonicity, the long free paths of sound waves, any electrons' heat and a film's interfaces are left out.", "known_error": "It usually reads low, and it failed its check on films. For about 55 bulk oxide glasses at room temperature, it gave a median 0.8 of the measured value, and 0.65 to 1.1 for eight in ten. About a quarter of those were measured as diffusivities, which we multiplied by our own heat capacities. For 19 oxide and nitride films the median was 0.8 too, but that range was 0.5 to 1.6, and it predicted the changes between one laboratory's films no better than assuming none. In–Zn and In–Ga–Zn oxides read 0.45 to 0.75, and no oxide of Hf or Zr could be checked. Other temperatures are nearly unchecked, and the cold values can be much lower still, as Si₃N₄'s was at 100 K.", "at_300_k_w_per_m_k": 0.462, "along_x_y_and_z_at_300_k_w_per_m_k": [0.503, 0.478, 0.405], "by_temperature_w_per_m_k": {"100 K": 0.288, "150 K": 0.362, "200 K": 0.408, "250 K": 0.439, "300 K": 0.462, "400 K": 0.492, "500 K": 0.51, "600 K": 0.521}}, "dielectric_response": {"method": "Perturbation theory in r²SCAN+rVV10 by our DFT code, on a shifted 2×2×2 mesh, with the ions' part from the harmonic modes at Γ. One soft mode can dominate that part in a cell.", "known_error": "These weren't themselves checked against measurements. In 356 oxide cells both constants were a median 2% above those of a method in VASP, whose static constant erred by about 25% against measured oxides. That one was 1.6 to 1.8 times too high for five of nine films with much La or Zr, and only 0.4 to 0.6 of the four highest measured constants, those of Nb₂O₅, SrTa₂O₆, LaLuO₃ and a bismuth borate.", "electronic_dielectric_constant": 3.03, "static_dielectric_constant": 7.97, "mean_born_charges_e": {"Al": 2.71, "Bi": 3.55, "Ge": 3.35, "O": -1.79}}, "run_times": ["r²SCAN+rVV10 relaxation, perturbation theory with a field and Allen–Feldman sums in our DFT code (98 atoms): 782 s on 16 vCPUs (AMD EPYC)."]}